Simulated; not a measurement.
{"formula": "K6VBr8", "space_group": "Fm-3m", "property": "magnetic ground state among collinear orders", "method": {"name": "r²SCAN+U+rVV10 (U = 1 eV on V)", "program": "dft", "known_error": "On oxides and halides with a U in our tests, it told rightly whether a magnet has a net moment or is an antiferromagnet in 158 of 184, missed measured ordered moments by 0.3 μB on average, and gave an order to 10 of 11 that really have none. Its competing phases and elements may have used any of our builds. Put on one zero, their energies agreed within 0.13 meV per atom in nine of ten, but about one magnetic run in fifty ended in another state."}, "notes": ["The moments are spins alone, and a site's is that within a sphere whose radius is about 0.4 of its atom's shortest bond.", "In our tests on five chlorides and bromides, the gap in r²SCAN with a U was up to 1.5 eV too narrow."], "caution": "Some of these results are doubtful; see the notes after them.", "values": {"magnetic_order": "ferromagnetic", "kind_of_order_is_decided_in_this_method": false, "net_moment_μB_per_formula_unit": 3.0, "magnetisation_T": 0.065, "site_moments_μB": {"V": 2.64}, "list_of_orders": [{"order": "spins opposed in 2/3 of the V–V pairs at 9.11 Å", "energy_meV_per_magnetic_atom": -0.1}, {"order": "spins opposed in half of the V–V pairs at 9.11 Å", "energy_meV_per_magnetic_atom": 0.0}, {"order": "parallel spins", "energy_meV_per_magnetic_atom": 0}, {"order": "no moments", "energy_meV_per_magnetic_atom": 3643}]}, "structure": {"cell": {"a": 12.889}, "sites": [["K", "24d", 0, 0.25, 0.25], ["V", "4a", 0, 0, 0], ["Br", "8c", 0.25, 0.25, 0.25], ["Br", "24e", 0.2103, 0, 0]], "relaxed_in": "r²SCAN+U+rVV10 (U = 1 eV on V)", "starting_structure": "a calculated one, made by putting other elements into a structure from the Materials Project or the Crystallography Open Database and relaxing it with the learned potential PET-OMat"}, "ground_state": {"method": "r²SCAN+U+rVV10", "program": "dft", "energy_above_hull_meV_per_atom": 25}, "notes_on_the_results": {"notes": ["By their coarse meshes of k-points, the list's energies can be several meV off.", "The magnetic order is undecided, since the lowest states are too close to rank with confidence. One of them has opposed spins and no net moment, and the values are for another. The spins lie 9.1 Å or more apart and hardly couple, so they would be paramagnetic at all but the lowest temperatures.", "No state is clearly lower than this one, of those found from four collinear starts. The list's distances and energies, per V, are from rougher runs with fewer k-points, on the structure relaxed from parallel spins. With the full k-points, and relaxed only where that promised a gain, the best other state lies 0.1 meV per V lower. That is so slight that parallel spins are shown by convention. The gap depends on the order: in r²SCAN+U+rVV10 and on the same k-points, another state, with opposed spins and no net moment, has a gap that is 0.07 eV wider. In the rougher runs, an opposed order at 0.0 meV per V has a gap in r²SCAN+U+rVV10 that is 0.12 eV wider than parallel spins'. In the list, the state at +3643 is a metal."]}}